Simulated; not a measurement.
{"formula": "Au4Ga", "space_group": "Cmmm", "property": "orbital make-up of the electronic states", "method": {"name": "r²SCAN, with Löwdin's projections of the states", "program": "our DFT code", "known_error": "In our tests on 61 crystals, our DFT code and VASP agreed within 0.05 eV on a centre and 1 point on a share nine times in ten, but another choice of orbitals often changes a share by 10 to 60% of itself, and typically moves a centre by 0.1 eV, or by 0.3 for an early metal's d and 0.7 for a metal's p."}, "notes": ["Our DFT code projects the states on free atoms' orbitals, made orthogonal by Löwdin's method, and our own script averages over energy, so counts and shares are approximate.", "A shell's centre is the mean energy of the middle 80% of its filled states, over all its element's atoms, and its marks are the means around their 10% and 90% points. Its count includes its share of the bonds, so a formally empty shell has one too.", "Energies are from the Fermi level, and states are counted down to −12 eV, or −17 for Ga 4s and Ga 4p. A shell may have gaps between its marks, so its centre is a mean and needn't be a level. Weight in a distant band can pull a mark far out, and the centre too.", "Densities of states are of both spins, and are converged to about 5%, except beside narrow peaks and in dips. Those at the Fermi level are averaged over about 0.1 eV, so beside a steep edge they take in its tail.", "The rest of the states lies in shells that aren't named, such as most elements' outer s, or in no orbital, as between the atoms. Most metals' empty p shells aren't projected on, so their neighbours' counts and shares take in part of that weight.", "These states are calculated without spin–orbit coupling, which would split Au 5d."], "structure": {"cell": {"a": 3.955, "b": 11.735, "c": 3.969}, "sites": [["Au", "4i", 0, 0.3475, 0], ["Au", "4j", 0, 0.1476, 0.5], ["Ga", "2a", 0, 0, 0]], "relaxed_in": "r²SCAN", "starting_structure": "a calculated one from the Alexandria database"}, "values": {"filled_shells": {"Au 5d": {"electrons_per_atom": 9.7, "centre_eV": -4.69, "lower_mark_eV": -6.5, "upper_mark_eV": -3.0}, "Ga 4s": {"electrons_per_atom": 1.4, "centre_eV": -7.12, "lower_mark_eV": -9.6, "upper_mark_eV": -1.4}, "Ga 4p": {"electrons_per_atom": 2.4, "centre_eV": -4.27, "lower_mark_eV": -7.5, "upper_mark_eV": -0.7}}, "states_at_the_fermi_level_per_eV_per_atom": 0.32, "mean_states_per_eV_per_atom_in_ranges_from_the_fermi_level": {"−1.5 to 0 eV": 0.28, "−0.3 to 0 eV": 0.28, "0 to 0.3 eV": 0.35, "0 to 1.5 eV": 0.32}, "shares_at_the_fermi_level_percent": {"Au 5d": 28, "Ga 4p": 27, "Ga 4s": 6, "the rest": 39}, "states_at_the_fermi_level_per_eV_per_atom_of_its_element": {"Au 5d": 0.11, "Ga 4s": 0.09, "Ga 4p": 0.43}}, "ground_state": {"method": "r²SCAN", "program": "our DFT code", "energy_above_hull_meV_per_atom": 23, "magnetic_order": "none"}, "notes_on_the_results": {"notes": ["Within 1.5 eV of the Fermi level the density of states, per eV and atom and averaged over about 0.1 eV, is highest (0.35) at +0.15 eV. Within 1.5 eV of the Fermi level it is lowest (0.23) at −0.60 eV."]}, "run_times": {"this_property": ["Our DFT code, r²SCAN single point with density of states (5 atoms, 900 k-points, 5,508-point k-mesh for the density of states): 11 s on 16 vCPUs (AMD EPYC)."]}}